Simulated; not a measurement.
{"formula": "ZrGaAl", "space_group": "P-6m2", "property": "electric field gradients and quadrupole couplings", "method": {"name": "r²SCAN", "program": "dft", "known_error": "In our tests on 74 crystals, 83 quadrupole couplings of various elements lay typically 10% from the measured ones, and within 25% four times in five, though small ones can be far off."}, "notes": ["The gradients are for atoms at rest. Vzz is the tensor's principal value of largest size. A coupling is the size of eQVzz/h, for the isotope's tabulated quadrupole moment Q (Stone, IAEA, INDC(NDS)-0833, 2021)."], "caution": "Some of these results are doubtful; see the notes after them.", "values": {"sites": {"Zr": {"Vzz_1e21_V_per_m2": -4.23, "asymmetry": 0.0, "isotope": "91Zr", "quadrupole_coupling_size_MHz": 18.0, "highest_NQR_line_MHz": 5.39}, "Ga": {"Vzz_1e21_V_per_m2": 2.1, "asymmetry": 0.0, "isotope": "69Ga", "quadrupole_coupling_size_MHz": 8.67, "highest_NQR_line_MHz": 4.34}, "Al": {"Vzz_1e21_V_per_m2": 0.6, "asymmetry": 0.0, "Vzz_axis": "along c", "isotope": "27Al", "quadrupole_coupling_size_MHz": 2.12, "highest_NQR_line_MHz": 0.636}}}, "structure": {"cell": {"a": 4.161, "c": 3.584}, "sites": [["Zr", "1a", 0, 0, 0], ["Ga", "1d", "1/3", "2/3", 0.5], ["Al", "1f", "2/3", "1/3", 0.5]], "relaxed_in": "r²SCAN", "starting_structure": "a calculated one from the Alexandria database"}, "ground_state": {"method": "r²SCAN", "program": "dft", "energy_above_hull_meV_per_atom": 104, "magnetic_order": "none"}, "notes_on_the_results": {"notes": ["By Löwdin's projections, Al's p orbital along the axis of Vzz holds 0.81 electrons, and the two across it 0.74 each on average. These counts move charge from anions to cations, so they compare only between sites with like neighbours, and to about 0.03 electron. In our tests an imbalance of under 0.2 electron followed the gradient poorly.", "At Zr and Ga, a coarser mesh of k-points may change the gradient by up to a quarter, or by 0.04 × 10²¹ V/m² where it is small.", "The remaining notes are on the crystal's structure and ground state.", "The crystal lies 104 meV per atom above another structure of this formula, one built by analogy with a form of ScGaAl, in space group Pnma."]}, "run_times": {"this_property": ["r²SCAN single point with electric field gradients (3 atoms, 22,599 k-points): 15 s on 16 vCPUs (Intel Xeon).", "r²SCAN single point with electric field gradients (3 atoms, 9,200 k-points): 24 s on 4 vCPUs (Intel Xeon).", "r²SCAN single point (3 atoms, 4,864 k-points): 14 s on 4 vCPUs (Intel Xeon).", "Together these used 6.5 vCPU-minutes."]}}